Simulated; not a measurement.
{"formula": "ScAu3Zn2", "space_group": "P-3m1", "property": "orbital make-up of the electronic states", "method": {"name": "r²SCAN, with Löwdin's projections of the states", "program": "our DFT code", "known_error": "In our tests on 61 crystals, our DFT code and VASP agreed within 0.05 eV on a centre and 1 point on a share nine times in ten, but another choice of orbitals often changes a share by 10 to 60% of itself, and typically moves a centre by 0.1 eV, or by 0.3 for an early metal's d and 0.7 for a metal's p."}, "notes": ["Our DFT code projects the states on free atoms' orbitals, made orthogonal by Löwdin's method, and our own script averages over energy, so counts and shares are approximate.", "A shell's centre is the mean energy of the middle 80% of its filled states, over all its element's atoms, and its marks are the means around their 10% and 90% points. Its count includes its share of the bonds, so a formally empty shell has one too.", "In our tests against measurement (in arXiv:1505.05245 and arXiv:2007.11150), r²SCAN put the d states of Zn and Cd 1.6 to 3.2 eV too high.", "Energies are from the Fermi level, and states are counted down to −12 eV, or −17 for Sc 3d and Zn 3d. A shell may have gaps between its marks, so its centre is a mean and needn't be a level. Weight in a distant band can pull a mark far out, and the centre too.", "Densities of states are of both spins, and are converged to about 5%, except beside narrow peaks and in dips. Those at the Fermi level are averaged over about 0.1 eV, so beside a steep edge they take in its tail.", "The d shell of Sc is wide enough to take in part of the neighbours' states, so its weight in the filled states and at the Fermi level can be too high.", "These states are calculated without spin–orbit coupling, which would split Au 5d."], "caution": "Some of these results are doubtful; see the notes after them.", "structure": {"cell": {"a": 4.527, "c": 11.422}, "sites": [["Sc", "2d", "1/3", "2/3", 0.1725], ["Au", "2c", 0, 0, 0.2721], ["Au", "2d", "1/3", "2/3", 0.4276], ["Au", "2d", "1/3", "2/3", 0.9266], ["Zn", "1a", 0, 0, 0], ["Zn", "1b", 0, 0, 0.5], ["Zn", "2d", "1/3", "2/3", 0.6734]], "relaxed_in": "r²SCAN", "starting_structure": "a calculated one from the Alexandria database"}, "values": {"filled_shells": {"Sc 3d": {"electrons_per_atom": 2.0, "centre_eV": -2.67, "lower_mark_eV": -6.5, "upper_mark_eV": -0.3}, "Au 5d": {"electrons_per_atom": 9.7, "centre_eV": -5.09, "lower_mark_eV": -6.7, "upper_mark_eV": -3.8}, "Zn 3d": {"electrons_per_atom": 10.0, "centre_eV": -7.74, "lower_mark_eV": -8.1, "upper_mark_eV": -6.7}}, "states_at_the_fermi_level_per_eV_per_atom": 0.35, "mean_states_per_eV_per_atom_in_ranges_from_the_fermi_level": {"−1.5 to 0 eV": 0.34, "−0.3 to 0 eV": 0.35, "0 to 0.3 eV": 0.37, "0 to 1.5 eV": 0.38}, "shares_at_the_fermi_level_percent": {"Sc 3d": 40, "Au 5d": 9, "Zn 3d": 1, "the rest": 50}, "states_at_the_fermi_level_per_eV_per_atom_of_its_element": {"Sc 3d": 0.84, "Au 5d": 0.064, "Zn 3d": 0.006}}, "ground_state": {"method": "r²SCAN", "program": "our DFT code", "energy_above_hull_meV_per_atom": 45, "magnetic_order": "none"}, "notes_on_the_results": {"notes": ["Within 1.5 eV of the Fermi level the density of states, per eV and atom and averaged over about 0.1 eV, is highest (0.45) at +1.40 eV. Within 1.5 eV of the Fermi level it is lowest (0.30) at −1.25 eV.", "The rest of the states lies in shells that aren't named, such as most elements' outer s, or in no orbital, as between the atoms. At the Fermi level it is so large that the named shells are a poor description. Most metals' empty p shells aren't projected on, so their neighbours' counts and shares take in part of that weight."]}, "run_times": {"this_property": ["Our DFT code, r²SCAN single point with density of states (12 atoms, 243 k-points, 1,734-point k-mesh for the density of states): 19 s on 16 vCPUs (AMD EPYC)."]}}